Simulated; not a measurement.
{"formula": "Y2SnSi2", "space_group": "P4/mbm", "property": "optical response and colour of a metal", "method": {"name": "r²SCAN", "program": "dft", "known_error": "In our tests on 21 metals, its reflectance near 633 nm missed the measured one by 4 percentage points in the median, but by 19 to 28 in copper, TiN and AuAl₂, and in an earlier test by 38 in VN."}, "notes": ["The spectrum is that of independent particles, without local fields or spin–orbit coupling. The free electrons' damping isn't calculated, but taken as 0.1 eV. The transitions between bands are smeared by 0.1 eV, and their lifetimes, which would smooth peaks and dips, are left out.", "A reflectance is a flat surface's at normal incidence, and the colour is that of its mirror reflection in daylight. They and ε are means over polarisations. The film is free-standing and has that mean ε, and the sunlight is AM1.5G. The sphere is far smaller than the wavelength, and a value for a range is a mean over photon energy. The dip is the lowest clear local minimum from 390 to 750 nm, and its place is only rough.", "The lowest plasmon is taken as the first energy at which ε₁ rises through zero with an ε₂ under 2, or under 5 if that zero is sharp. The strongest peak of energy loss can lie far higher. Over 8 eV ε₁ often grazes zero, so the plasmon can be many eV wide, and another zero could have counted. Its energy hasn't been tested against measurement."], "values": {"unscreened_plasma_energy_of_free_electrons_eV": 3.47, "least_unscreened_plasma_energy_over_polarisations_eV": 3.18, "polarisation_of_plasmon_and_onset": "across c", "lowest_plasmon_eV": 14.81, "interband_onset_eV": null, "reflectance_percent": {"450 nm": 49, "550 nm": 54, "633 nm": 59, "650 nm": 59}, "permittivity_at_633_nm": {"ε1": -4.2, "ε2": 26}, "dip_in_reflectance": {"wavelength_nm": 460, "reflectance_percent": 49}, "interband_ε2": {"0.5 eV": 64, "0.75 eV": 43, "1 eV": 37, "1.25 eV": 40, "1.5 eV": 32, "2 eV": 25, "3 eV": 19, "5 eV": 9.7}, "plasmonic_quality_−ε1/ε2_at_633_nm": 0.16, "colour_CIELAB": {"L*": 79, "a*": 2, "b*": 5, "C*": 5}, "sunlight_absorbed_by_an_opaque_piece_percent": 40, "daylight_through_a_10_nm_film_percent": 22, "width_of_hyperbolic_range_eV": 0.0, "absorption_of_a_small_sphere_in_water_um2_per_um3": {"400 to 700 nm": 14, "700 to 1350 nm": 4.9}, "mean_interband_ε2_from_800_to_2500_nm": 41}, "structure": {"cell": {"a": 7.298, "c": 4.184}, "sites": [["Y", "4g", 0.18, 0.68, 0], ["Sn", "2b", 0, 0, 0.5], ["Si", "4h", 0.3856, 0.8856, 0.5]], "relaxed_in": "r²SCAN", "starting_structure": "a calculated one from the Alexandria database"}, "ground_state": {"method": "r²SCAN", "program": "dft", "energy_above_hull_meV_per_atom": 50, "magnetic_order": "none"}, "notes_on_the_results": {"notes": ["The free electrons' plasma energy is 3.47 eV (3.6 across c and 3.2 along c). The plasmon is given for light polarised across c, where the crystal conducts best. That polarisation's ε₁ first rises through zero at 0.62 eV, but with an ε₂ of 52 that is too damped to count as a plasmon. The lowest zero that is sharp, or has little loss, is the plasmon at 14.81 eV.", "For light polarised across c, the ε₂ of the transitions between bands is already over 1 at 0.3 eV, the lowest energy that is looked at, so no onset is given. A clear window, in which it stays under 1 just above the plasmon, is looked for only where the plasmon lies under 5 eV.", "At 633 nm, by axis, ε is −5.9 + 32i across c and −0.91 + 13i along c. Depending on the polarisation, it reflects 64% across c and 48% along c, a contrast of 16 points.", "The absorption of a small sphere of it in water has no strong, clear peak between 0.5 and 5 eV, but rises to 58 μm² per μm³ by 5 eV. The sphere's plasmon needs ε₁ near −3.5 and a small ε₂.", "From 2.13 eV to 4.90 eV, ε₁ is negative for one polarisation and positive for another, and that is the widest of several such stretches. But to count as hyperbolic it has to be larger in size than ε₂ in both, and no such range is 0.05 eV wide. Within that stretch it comes nearest at 3.96 eV, where ε is −8.1 + 9.4i across c and 4.5 + 10i along c."]}, "run_times": {"this_property": ["r²SCAN single point with independent-particle optics (10 atoms, 252 k-points, 63-point k-mesh for the optics, 128 bands, k·p interpolation between the k-points): 50 s on 4 vCPUs (AMD EPYC)."]}}